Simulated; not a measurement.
{"formula": "K2ScGaBr6", "space_group": "R-3", "property": "effective masses", "method": {"name": "r²SCAN+rVV10 without spin–orbit coupling or phonons, as the bare bands' conductivity masses, averaged over each edge's carriers at 300 K", "program": "The DFT code and BoltzTraP2 26.3.1", "known_error": "In our tests against HSE06 with spin–orbit coupling, r²SCAN's mean masses were 8% off for the electrons of 12 semiconductors and 13% off for the holes of nine, which were mostly too light."}, "notes": ["A carrier's mass is the harmonic mean over directions.", "The distance to the next band is the least at one k-point, among the states within 0.1 eV of the edge.", "Coordinates of k are in the reciprocal axes of the conventional cell.", "The remaining notes are on the crystal's structure and ground state.", "The gap of a halide in r²SCAN+rVV10 is typically 25 to 35% too narrow, by our tests."], "caution": "The crystal's structure or ground state is in some doubt; see the notes after the results.", "structure": {"cell": {"a": 7.924, "c": 18.01}, "sites": [["K", "6c", 0, 0, 0.2385], ["Sc", "3a", 0, 0, 0], ["Ga", "3b", 0, 0, 0.5], ["Br", "18f", 0.0343, 0.4266, 0.7506]], "relaxed_in": "r²SCAN+rVV10", "starting_structure": "a calculated one from the Alexandria database"}, "values": {"electron_mass_mₑ": 1.9, "electron_masses_by_direction_mₑ": {"in the ab plane": 1.8, "along c": 2.1}, "electron_density_of_states_mass_mₑ": 3.8, "effective_density_of_conduction_states_at_300_K_per_cm3": 1.9e+20, "conduction_bottom_at": "zone-boundary point k = (0.5, 0, 0.5)", "distance_to_the_next_conduction_band_eV": 0.06, "hole_mass_mₑ": 1.3, "hole_masses_by_direction_mₑ": {"in the ab plane": 1.3, "along c": 1.5}, "hole_density_of_states_mass_mₑ": 3.2, "effective_density_of_valence_states_at_300_K_per_cm3": 1.4e+20, "valence_top_at": "zone-boundary point k = (0, 0, 1.5)", "distance_to_the_next_valence_band_eV": 1.06}, "ground_state": {"method": "r²SCAN+rVV10", "program": "dft", "energy_above_hull_meV_per_atom": 65, "magnetic_order": "none"}, "notes_on_the_results": {"notes": ["The valence band comes within 0.02 eV of its top at the zone-boundary point k = (0.5, 0, 0.5) too.", "The remaining notes are on the crystal's structure and ground state.", "The crystal's relaxation moved far from the starting structure.", "The crystal's relaxation began in space group R3 with 10 atoms in the primitive cell, and ended within 0.03 Å of the higher symmetry of space group R-3."]}, "run_times": {"this_property": ["r²SCAN+rVV10 single point with band energies (10 atoms, 3×3×3 k-mesh, bands at 30 k-points): 22 s on 4 vCPUs (Intel Xeon).", "r²SCAN+rVV10 single point with band energies, 4 runs (10 atoms, 3×3×3 k-mesh): from 7 s (bands at 216 k-points) to 45 s (bands at 320 k-points) on 16 vCPUs, summing to 84 s.", "BoltzTraP2, band interpolation and Boltzmann transport (10 atoms, 4 bands, 487 irreducible k-points): 4 s on 4 vCPUs (AMD EPYC).", "Together these used 24 vCPU-minutes."]}}